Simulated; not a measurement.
{"formula": "Sc3RhGa2AlGe2", "space_group": "Amm2", "property": "relaxed structure and formation energy", "method": {"name": "r²SCAN", "program": "dft", "known_error": "On alloys and other crystals with few anions or none in our tests, it missed measured formation enthalpies by 0.05 eV per atom and volumes by 1.5% on average. Its competing phases and elements may have used one too. Put on one zero, their energies agreed within 0.13 meV per atom in nine of ten, but about one magnetic run in fifty ended in another state."}, "notes": ["A learned potential took the relaxation's first steps, and DFT finished it. No distortion of lower symmetry was looked for, except any that an order of spins or orbitals brings, so the crystal may be unstable against one.", "The hull is built from a list of measured and predicted phases of these elements, in the same method. Most of those were relaxed by a learned potential and then loosely by DFT, which in a few left the potential's cell as it was.", "In our tests the cohesive energies of 22 transition metals missed by 0.4 eV per atom on average, and a compound carries its elements' errors in proportion.", "The states at the Fermi level are averaged over about 0.1 eV.", "A label such as Sc1 counts that element's sites, in the structure's order.", "Our list of phases has no other structure of this formula, so none was compared."], "structure": {"cell": {"a": 4.055, "b": 11.561, "c": 6.616}, "sites": [["Sc", "2a", 0, 0, 0], ["Sc", "4d", 0, 0.2076, 0.3804], ["Rh", "2a", 0, 0, 0.5831], ["Ga", "4e", 0.5, 0.1211, 0.7045], ["Al", "2b", 0.5, 0, 0.3532], ["Ge", "4e", 0.5, 0.1649, 0.0879]], "relaxed_in": "r²SCAN", "before_relaxation": {"source": "a calculated one from the Open Quantum Materials Database", "space_group": "Amm2", "cell": {"a": 4.065, "b": 11.645, "c": 6.674}, "sites": [["Sc", "2a", 0, 0, 0], ["Sc", "4d", 0, 0.2075, 0.381], ["Rh", "2a", 0, 0, 0.5821], ["Ga", "4e", 0.5, 0.1212, 0.7054], ["Al", "2b", 0.5, 0, 0.3519], ["Ge", "4e", 0.5, 0.1648, 0.0886]]}}, "values": {"formation_energy_eV_per_atom": -0.878, "energy_above_hull_meV_per_atom": 0, "cohesive_energy_eV_per_atom": 4.72, "band_gap_eV": 0.0, "states_at_fermi_level_per_eV_per_atom": 0.28, "unenhanced_sommerfeld_coefficient_mJ_per_K2_per_mol_of_atoms": 0.66, "density_g_per_cm3": 5.88, "volume_Å3_per_atom": 17.23, "magnetic_order": "none", "dimensions_of_bonding": 3, "is_polar": true, "nearest_neighbours_Å": {"Rh–Al": 2.53, "Ga–Ge": 2.59, "Sc–Rh": 2.75}, "neighbours": {"Sc1": "1 Rh at 2.76 Å, 4 Ge at 2.84 Å, 2 Al at 3.09 Å, 4 Ga at 3.15 Å and 4 Sc (2 at 3.47 and 2 at 3.48 Å)", "Sc2": "1 Rh at 2.75 Å, 4 Ge (2 at 2.85 and 2 at 2.86 Å), 4 Ga (2 at 3.06 and 2 at 3.12 Å), 2 Al at 3.15 Å and 4 Sc (2 at 3.45, 1 at 3.47 and 1 at 3.48 Å)", "Rh": "2 Al at 2.53 Å, 4 Ga at 2.59 Å and 3 Sc (2 at 2.75 and 1 at 2.76 Å)", "Ga": "2 Ge at 2.59 Å, 2 Rh at 2.59 Å, 1 Al at 2.71 Å, 1 Ga at 2.80 Å and 6 Sc (2 at 3.06, 2 at 3.12 and 2 at 3.15 Å)", "Al": "2 Rh at 2.53 Å, 2 Ge at 2.59 Å, 2 Ga at 2.71 Å and 6 Sc (2 at 3.09 and 4 at 3.15 Å)", "Ge": "2 Ga at 2.59 Å, 1 Al at 2.59 Å and 6 Sc (2 at 2.84, 2 at 2.85 and 2 at 2.86 Å)"}, "shortest_distances_of_other_pairs_Å": {"Ge–Ge": 3.81}, "lowest_mixture_of_other_formulas": [{"formula": "Sc3RhGa3Ge2", "space_group": "P-62m", "share_of_atoms": 0.667, "formation_energy_eV_per_atom": -0.847, "structure_is_from": "OQMD"}, {"formula": "Sc3RhAl3Ge2", "space_group": "P-62m", "share_of_atoms": 0.333, "formation_energy_eV_per_atom": -0.928, "structure_is_from": "OQMD"}], "energy_above_that_mixture_meV_per_atom": -4}, "notes_on_the_results": {"notes": ["The formation energy is relative to hcp Sc (ferromagnetic in r²SCAN, unlike the real metal; the moments lower that metal by about 40 meV per Sc atom), fcc Rh, α-Ga, fcc Al and diamond Ge.", "No lower state came from starting with parallel spins."]}, "run_times": {"relaxation_and_ground_state": ["The learned potential PET-MAD, first guess at the structure, which DFT may not use (9 atoms): 16 s on 4 vCPUs (AMD EPYC).", "r²SCAN single point, 5 runs (9 atoms): from 12 s (60 k-points, spin-polarised) to 30 s (224 k-points, spin-polarised, light settings) on 4 vCPUs (AMD EPYC), summing to 1.8 min.", "r²SCAN relaxation (9 atoms, 240 k-points, 5 steps): 13 s on 16 vCPUs (AMD EPYC).", "r²SCAN single point with band energies (9 atoms, 288 k-points, bands at 237 k-points): 18 s on 16 vCPUs (AMD EPYC).", "Together these used 16 vCPU-minutes."]}}